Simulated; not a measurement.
{"formula": "Co3Pt", "space_group": "P4/mmm", "property": "magnetic ground state among collinear orders", "method": {"name": "r²SCAN", "program": "dft", "known_error": "On metals of V to Ni other than oxides and halides in our tests, it told rightly whether a magnet has a net moment or is an antiferromagnet in 82 of 96, made strong magnets' net moments 14% too large on average, and gave moments to 13 of 22 that have no magnetic order. Its competing phases and elements may have used any of our builds. Put on one zero, their energies agreed within 0.13 meV per atom in nine of ten, but about one magnetic run in fifty ended in another state."}, "notes": ["The moments are spins alone, and a site's is that within a sphere whose radius is about 0.4 of its atom's shortest bond.", "A label such as Co1 counts that element's sites, in the structure's order.", "The values with spin–orbit coupling rest on a further run, with no atom moved and the spins started along c. All the others leave it out.", "Moments that are too large can reverse the polarisation's sign, as they do in iron.", "r²SCAN puts the magnetic metals Cr, Fe and Co too low in energy beside many of their compounds, so one that has been made can seem unstable, most of all where that element is among its competing phases.", "In our tests r²SCAN made most magnetic metals' net moments too large, a few by over half. A weak moment can be several times too large, and even a large one may not be real."], "caution": "Some of these results are doubtful; see the notes after them.", "values": {"magnetic_order": "ferromagnetic", "kind_of_order_is_decided_in_this_method": true, "net_moment_μB_per_formula_unit": 6.17, "magnetisation_T": 1.48, "site_moments_μB": {"Co1": 1.96, "Co2": 2.11, "Pt": 0.33}, "spin_polarisation_at_fermi_level_percent": -64, "with_spin_orbit": {"sizes_of_spin_moments_μB": {"Co": {"from": 1.96, "to": 2.11}, "Pt": 0.33}, "net_spin_moment_μB_per_formula_unit": 6.16}, "without_it_on_the_same_k_points": {"sizes_of_spin_moments_μB": {"Co": {"from": 1.96, "to": 2.12}, "Pt": 0.33}, "net_spin_moment_μB_per_formula_unit": 6.18}, "list_of_orders": [{"order": "parallel spins", "energy_meV_per_magnetic_atom": 0}, {"order": "spins opposed in none of the Co1–Co2 pairs at 2.45 Å, none of the Co1–Co1 pairs at 2.64 Å and all of the Co2–Co2 pairs at 3.77 Å", "energy_meV_per_magnetic_atom": 19.2}, {"order": "spins opposed in half of the Co1–Co2 pairs at 2.45 Å, none of the Co1–Co1 pairs at 2.64 Å and all of the Co2–Co2 pairs at 3.77 Å", "energy_meV_per_magnetic_atom": 184}, {"order": "spins opposed in all of the Co1–Co2 pairs at 2.45 Å, none of the Co1–Co1 pairs at 2.64 Å and none of the Co2–Co2 pairs at 3.77 Å", "energy_meV_per_magnetic_atom": 320}]}, "measured": ["Measured on Co3Pt (phase not stated): saturation magnetisation 1.382 T.", "Measured on Co3Pt (hexagonal, P63/mmc): saturation magnetisation 1.382 T."], "structure": {"cell": {"a": 2.641, "c": 6.965}, "sites": [["Co", "1a", 0, 0, 0], ["Co", "2h", 0.5, 0.5, 0.2287], ["Pt", "1b", 0, 0, 0.5]], "relaxed_in": "r²SCAN", "starting_structure": "a calculated one from the Alexandria database"}, "ground_state": {"method": "r²SCAN", "program": "dft", "energy_above_hull_meV_per_atom": 89}, "notes_on_the_results": {"notes": ["By their coarse meshes of k-points, the list's energies can be several meV off.", "The polarisation is averaged over about 0.1 eV, and is negative since it favours the minority spin.", "The crystal lies 89 meV per atom above another structure of this formula, one from the Materials Project in space group P6_3/mmc.", "This is the lowest state found from 15 collinear starts. The list's distances and energies, per Co, are from rougher runs with fewer k-points, on the structure relaxed from parallel spins. With the two compared states relaxed and with the full k-points, the best other state lies 20 meV per Co higher. The list leaves out further states, from +262 up."]}}